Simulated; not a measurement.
{"reaction": "SnCl3(acac) → SnCl3 + acac", "what": "Loss of acac from (acetylacetonato)trichlorotin as a radical, in the gas", "ligands": {"acac": "acetylacetonato"}, "about": "Each species is calculated as one uncharged molecule in vacuum, in its lowest form found, whatever its form in a real solid, liquid or vapour. Molecules are chosen to fill series, and some have never been made.", "series": ["Loss of acac from MCl3(acac) as a radical, in the gas", "Loss of X from SnCl3X as a radical, in the gas"], "method": {"program": "The DFT code, in Gaussian basis sets, with all electrons and scalar relativity (X2C).", "structures": "Shapes, conformers and spins were searched with the learned potential OrbMol-v2. The lowest few of each spin were then relaxed in PBE0-D3(BJ), which also gave the harmonic vibrations. That used x2c-TZVPPall on C and H, and the energies' basis on other atoms.", "energies": "Single points on those structures, each with a search for lower electronic states, in x2c-TZVPPall (quadruple zeta from K on) with added diffuse functions, and with no counterpoise correction. Open shells are unrestricted, and so is a singlet where that lowers it. Each species has the spin that is lowest in ωB97M-V, which is the main method. ωB97M(2) is a double hybrid.", "CCSD(T)": "On restricted Hartree–Fock orbitals, in x2c-TZVPPall, plus MP2's change on going to x2c-QZVPPall with added diffuse functions. Hf to Hg instead have cc-pwCVTZ-PP and cc-pwCVQZ-PP, with core potentials. The valence is correlated, with any shells just under it, and the rest is frozen. It isn't extrapolated to a complete basis.", "thermal_terms": "An ideal gas at 1 bar, of rigid rotors with PBE0-D3(BJ)'s unscaled harmonic vibrations. The entropy of modes under about 100 cm⁻¹ is damped by Grimme's formula. Only one conformer counts, so entropies and free energies of floppy molecules are rough. All the methods share these terms, and the spin–orbit shift.", "charges_and_bond_orders": "Intrinsic charges and spin populations come from the DFT code's own form of intrinsic atomic orbitals, and bond orders are Wiberg–Mayer indices in similar orbitals.", "spin_orbit_coupling": "Its shift is that of self-consistent two-component PBE0, in a triple-zeta basis with spin–orbit core potentials on heavy atoms. A light degenerate radical has its first-order lowering instead, and a free F, Cl or Br atom has its hydride's shift plus that lowering (an atom's from the DFT code's built-in PBE atom)."}, "check_against_measurements": "This reaction counts as unchecked, as the check had too few cases like it. On 36 measured main-group bond enthalpies (nearly all to H, halogens or alkyls, and none of them to Ga or In), ωB97M-V is off by a mean of 10 kJ/mol (3.1%), and passes the marks that were set beforehand.", "check_of_the_search": "Of 139 random reactions that were searched again, with 2.5 times the effort and other random starts, 0 of 263 species and 2 of 32 saddles came out over 4 kJ/mol lower. The largest fall in a barrier was 41 kJ/mol (13%). The reaction enthalpies moved by a mean of 0.1 kJ/mol (0.04%). That leaves out 1 whose repeat hadn't ended.", "products_less_reactants": {"enthalpy_at_298_K_kJ_per_mol": {"ωB97M-V": 301.6, "PBE0-D3(BJ)": 288.9, "r²SCAN-D4": 291.6, "ωB97M(2)": 313.0, "CCSD(T)": 304.4}, "agreement": "The 5 values agree on its sign. They span 24 kJ/mol, or 8% of ωB97M-V's.", "its_parts_kJ_per_mol": {"ωB97M-V electronic energy": 313.0, "spin–orbit shift": -0.4, "PBE0-D3(BJ) zero-point energy": -12.2, "heating to 298 K": 1.3}, "PBE0-D3(BJ)_entropy_at_298_K_J_per_mol_K": 202, "ωB97M-V_Gibbs_energy_at_1_bar_kJ_per_mol": {"298 K": 242, "500 K": 199, "700 K": 158}, "D3(BJ)_dispersion's_part_of_PBE0's_value_kJ_per_mol": 17.0}, "the_broken_bond_in_PBE0-D3(BJ)": {"ligand": "acac", "binds": "by 2 of its 2 possible donor atoms", "distances_Å": {"Sn–O": [2.052, 2.122]}, "sum_of_those_bonds'_orders": 0.88, "ligand's_intrinsic_charge_e": -0.34, "ligand's_Bader_charge_e": -0.6, "electronic_energy_to_part_the_unrelaxed_fragments_kJ_per_mol": 378, "their_relaxation_afterwards_kJ_per_mol": {"the rest": -12, "the ligand": -67}}, "ceilings_on_the_rate": {"method": "A rough ceiling, as no path was searched: the equilibrium constant, times the rate at which the two products would rejoin if every collision of hard spheres 5 Å across did so, and at most kT/h. A barrier to rejoining, a change of spin or the need to line up makes the real rate lower, perhaps by powers of ten. It's the forward rate alone, in the high-pressure limit, so a small molecule at a reactor's pressure can be far slower, and a surface far faster. The rates aren't checked against measurements, and an error of 10 kJ/mol changes one 8-fold at 300 °C. The methods share their entropies, whose error can be tenfold too, and isn't in the spread.", "200 °C": {"log10_of_the_rate_per_s": {"ωB97M-V": -13.0, "PBE0-D3(BJ)": -11.6, "r²SCAN-D4": -11.9, "ωB97M(2)": -14.2, "CCSD(T)": -13.3}, "spread_across_methods_in_powers_of_ten": 2.7, "in_ωB97M-V": {"set_by": "the products' parting", "ΔH_kJ_per_mol": 300, "log10_of_the_prefactor_of_exp(−ΔH/RT)_per_s": 20.2}}, "300 °C": {"log10_of_the_rate_per_s": {"ωB97M-V": -7.2, "PBE0-D3(BJ)": -6.0, "r²SCAN-D4": -6.3, "ωB97M(2)": -8.2, "CCSD(T)": -7.4}, "spread_across_methods_in_powers_of_ten": 2.2, "in_ωB97M-V": {"set_by": "the products' parting", "ΔH_kJ_per_mol": 299, "log10_of_the_prefactor_of_exp(−ΔH/RT)_per_s": 20.1}}, "400 °C": {"log10_of_the_rate_per_s": {"ωB97M-V": -3.1, "PBE0-D3(BJ)": -2.1, "r²SCAN-D4": -2.3, "ωB97M(2)": -4.0, "CCSD(T)": -3.3}, "spread_across_methods_in_powers_of_ten": 1.9, "in_ωB97M-V": {"set_by": "the products' parting", "ΔH_kJ_per_mol": 298, "log10_of_the_prefactor_of_exp(−ΔH/RT)_per_s": 20.0}}}, "species": [{"species": "SnCl3(acac)", "name": "(acetylacetonato)trichlorotin", "formula": "C5H7Cl3O2Sn", "spin": "singlet", "starts_relaxed": {"by the learned potential": 24, "by DFT, until clearly higher": 1}, "in_PBE0-D3(BJ)": {"bonds_to_the_centre": [{"ligand": "Cl", "count": 2, "distances_Å": {"Sn–Cl": 2.311}, "bond_order": 0.81, "relaxed_force_constant_N_per_m": 220, "ligand's_intrinsic_charge_e": -0.36}, {"ligand": "Cl", "count": 1, "distances_Å": {"Sn–Cl": 2.334}, "bond_order": 0.77, "relaxed_force_constant_N_per_m": 208, "ligand's_intrinsic_charge_e": -0.39}, {"ligand": "acac", "count": 1, "binds": "by 2 of its 2 possible donor atoms", "distances_Å": {"Sn–O": [2.052, 2.122]}, "sum_of_those_bonds'_orders": 0.88, "ligand's_intrinsic_charge_e": -0.34}], "angles_degrees": {"Cl–Sn–Cl": [98, 99, 121], "Cl–Sn–O": [85, 87, 115, 122, 170], "O–Sn–O": [83]}, "centre's_charge_e": {"intrinsic": 1.47, "Bader": 2.27}, "dipole_moment_D": 7.21, "highest_filled_level_eV": -7.92, "orbital_gap_eV": 5.49, "zero_point_energy_kJ_per_mol": 306.2, "entropy_at_298_K_J_per_mol_K": 520, "strongest_harmonic_infrared_bands_[cm⁻¹,km/mol]": [[362, 91], [1386, 88], [1422, 198], [1587, 558], [1647, 597]], "atoms_Å": "Sn 0.000 0.000 0.000; Cl -1.650 -1.462 0.693; Cl 0.051 1.353 1.901; Cl 2.219 -0.660 -0.051; C -0.074 -1.388 -4.180; C -0.165 -0.415 -3.053; O -0.207 -0.930 -1.897; C -0.210 0.960 -3.311; C -0.358 1.926 -2.332; C -0.479 3.366 -2.693; O -0.417 1.703 -1.066; H 0.863 -1.941 -4.087; H -0.116 -0.902 -5.152; H -0.884 -2.114 -4.090; H -0.171 1.286 -4.339; H -0.441 3.525 -3.768; H 0.324 3.924 -2.207; H -1.420 3.754 -2.297"}}, {"species": "SnCl3", "name": "tin trichloride", "formula": "Cl3Sn", "spin": "doublet", "⟨S²⟩_in_ωB97M-V": 0.755, "starts_relaxed": {"by the learned potential": 16, "by DFT, until clearly higher": 3}, "in_PBE0-D3(BJ)": {"bonds_to_the_centre": [{"ligand": "Cl", "count": 3, "distances_Å": {"Sn–Cl": 2.331}, "bond_order": 0.89, "relaxed_force_constant_N_per_m": 207, "ligand's_intrinsic_charge_e": -0.33}], "angles_degrees": {"Cl–Sn–Cl": [108]}, "centre's_charge_e": {"intrinsic": 1.0, "Bader": 1.58}, "centre's_intrinsic_spin_population": 0.59, "dipole_moment_D": 1.97, "highest_filled_level_eV": -7.72, "orbital_gap_eV": 2.65, "zero_point_energy_kJ_per_mol": 8.3, "entropy_at_298_K_J_per_mol_K": 348, "strongest_harmonic_infrared_bands_[cm⁻¹,km/mol]": [[118, 6], [345, 10], [366, 146]], "atoms_Å": "Sn 0.000 0.000 0.000; Cl -1.473 1.237 1.317; Cl 0.089 1.012 -2.099; Cl 2.119 0.175 0.958"}}, {"species": "acac", "name": "the neutral radical of the acetylacetonato ligand", "formula": "C5H7O2", "smiles": "CC(=O)C=C(C)[O]", "spin": "doublet", "⟨S²⟩_in_ωB97M-V": 0.77}], "run_times": ["search over shapes, conformers and spins, with the learned potential OrbMol-v2, 3 runs (4 to 18 atoms): 23 to 95 s each on 4 vCPUs (AMD EPYC).", "PBE0-D3(BJ) relaxations and vibrations, in the DFT code (18 atoms): 589 s on 8 vCPUs (AMD EPYC).", "single points in four functionals, with PBE0's charges and bond orders, in the DFT code (18 atoms): 236 s on 8 vCPUs (AMD EPYC).", "PBE0-D3(BJ) relaxations and vibrations, in the DFT code, 2 runs (4 to 14 atoms): 62 to 277 s each on 4 vCPUs (AMD EPYC).", "single points in four functionals, with PBE0's charges and bond orders, in the DFT code, 2 runs (4 to 14 atoms): 46 to 60 s each on 4 vCPUs (AMD EPYC).", "PBE0 single points without and with spin–orbit coupling, in the DFT code (18 atoms): 30 s on 8 vCPUs (AMD EPYC).", "CCSD(T) in a triple-zeta basis, and MP2 in a quadruple-zeta one, in the DFT code (18 atoms): 25 s on one H200.", "PBE0 single points without and with spin–orbit coupling, in the DFT code, 2 runs (4 to 14 atoms): 43 to 97 s each on 4 vCPUs (AMD EPYC).", "CCSD(T) in a triple-zeta basis, and MP2 in a quadruple-zeta one, in the DFT code (4 atoms): 57 s on 8 vCPUs (AMD EPYC).", "CCSD(T) in a triple-zeta basis, and MP2 in a quadruple-zeta one, in the DFT code (14 atoms): 330 s on 16 vCPUs (AMD EPYC).", "PBE0-D3(BJ) single points of the two unrelaxed fragments, in the DFT code (14 atoms): 17 s on 8 vCPUs (AMD EPYC)."]}